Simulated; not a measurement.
{"formula": "CoPt6Cu", "space_group": "P4/mmm", "property": "altermagnetism and spin splitting", "method": {"name": "r²SCAN", "program": "dft", "known_error": "Its classing of a given order agreed with a second analysis for all 137 antiferromagnets in our tests, so it is as sure as the calculated order and structure."}, "notes": ["In the calculated order, spins are opposed in half of the Co–Co pairs at 3.86 Å and in all at 5.46 Å. The real crystal's pattern can be another.", "The values leave out spin–orbit coupling.", "The remaining notes are on the crystal's structure and ground state.", "r²SCAN can give a metal moments that are too large, or that the real one lacks, and can choose the wrong order."], "values": {"is_altermagnet": false, "largest_spin_moment_within_a_sphere_μB": 2.33}, "structure": {"cell": {"a": 3.864, "c": 7.743}, "sites": [["Co", "1a", 0, 0, 0], ["Pt", "1c", 0.5, 0.5, 0], ["Pt", "1d", 0.5, 0.5, 0.5], ["Pt", "4i", 0, 0.5, 0.2494], ["Cu", "1b", 0, 0, 0.5]], "relaxed_in": "r²SCAN", "starting_structure": "a calculated one from the Alexandria database"}, "ground_state": {"method": "r²SCAN", "program": "dft", "energy_above_hull_meV_per_atom": 0, "magnetic_order": "antiferromagnetic"}, "notes_on_the_results": {"notes": ["It isn't an altermagnet, since a translation takes one spin's atoms to the other's, which makes the two spins' bands the same at every k-point. None of the orders that were searched is one."]}}